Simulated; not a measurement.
{"formula": "Ba5Au2In", "space_group": "I4/mcm", "property": "surface energy and work function", "of": {"face": "(1 0 2)", "termination": "Au, with Ba at 0.09 Å beneath it as cut"}, "method": {"name": "r²SCAN on a slab", "program": "dft", "known_error": "In our r²SCAN tests on four faces of Fe and Ni, work functions were 0.25 to 1.0 eV too low, and Fe's mean surface energy matched measurement; other magnets' are untested."}, "notes": ["The slab was started in the crystal's magnetic order, and no other was tried at the face.", "The surface stress is rough: in our test on one face of a metal, it went from 0.8 to 1.9 N/m with the mesh and the thickness.", "The slab is bare and stoichiometric. A learned potential (PET-OMat) chose its cut and starting positions, from which r²SCAN relaxed it. A reconstruction may have been missed, and no other thickness was tried.", "The values leave out spin–orbit coupling."], "caution": "The crystal's structure or ground state is in some doubt; see the notes after the results.", "structure": {"cell": {"a": 8.989, "c": 16.004}, "sites": [["Ba", "4c", 0, 0, 0], ["Ba", "16l", 0.1694, 0.6694, 0.1386], ["Au", "8h", 0.3776, 0.8776, 0], ["In", "4a", 0, 0, 0.25]], "relaxed_in": "r²SCAN", "starting_structure": "a calculated one from the Alexandria database", "slab": {"atoms": 64, "thickness_A": 12.0, "surface_cell": {"a": 8.99, "b": 24.07, "gamma": 90.0}}}, "values": {"surface_energy_J_per_m2": 0.42, "work_function_eV": 2.48, "tensile_surface_stress_averaged_over_directions_N_per_m": 0.3, "outer_atoms_move_out_from_slab_middle_A": {"Au": -0.35}}, "ground_state": {"method": "r²SCAN", "program": "dft", "energy_above_hull_meV_per_atom": 1, "magnetic_order": "ferromagnetic", "kind_of_order_is_decided_in_this_method": false}, "notes_on_the_results": {"notes": ["The cut breaks 7.4 Ba–Au (3.45 to 3.57 Å), 7.4 Ba–Ba (4.01 to 4.31 Å) and 5.5 Ba–In (3.79 to 4.00 Å) bonds per nm², for the two new faces together.", "The remaining notes are on the crystal's structure and ground state.", "The magnetic order is undecided, since no order with opposed spins was tried. DFT often gives a metal weak moments that the real one lacks, so this one's may not be real."]}, "run_times": {"this_property": ["The learned potential PET-OMat, first guess at the structure, which DFT may not use (16 atoms): 11 s on 4 vCPUs (Intel Xeon).", "The learned potential PET-OMat, screening and relaxations of candidate slabs, 4 runs (at most 96 atoms): from 32 s (1 face) to 3.2 min (13 faces) on 16 vCPUs, summing to 6.1 min.", "r²SCAN relaxation in a fixed cell, 4 runs (spin-polarised, cell with vacuum): from 1.9 min (32 atoms, 25 k-points, 5 steps) to 17 min (64 atoms, 10 k-points, 8 steps) on 16 vCPUs (AMD EPYC), summing to 36 min.", "r²SCAN single point, 7 runs (spin-polarised): from 2.1 min (32 atoms, 49 k-points, cell with vacuum) to 9.2 min (16 atoms, 462 k-points) on 16 vCPUs, summing to 35 min.", "Together these used 20 vCPU-hours.", "These runs were for 4 cuts of its faces together."]}}